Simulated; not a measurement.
{"film": "Ir", "face": "Ir(111)", "precursor": "Ir(EtCp)(cod)", "co_reactants": ["N2H4"], "abbreviations": {"EtCpH": "1-ethylcyclopentadiene, C7H10", "EtCp": "ethylcyclopentadienyl, C7H9", "cod": "1,5-cyclooctadiene, C8H12"}, "about": "A calculated cycle of thermal atomic layer deposition (ALD), in growth on one face of the film itself, so it says nothing of nucleation on another material. Its values are calculated, and use a measurement only where they say so. The precursor and the process may never have been tried, and volatility wasn't calculated. * marks an adsorbed species, (g) a gas and (s) a solid. Formulas show which atoms are joined, and no multiple bonds.", "caveat": "In rev-vdW-DF2's tests of this slab with Cl, CO and an adatom, a finer k-mesh than the energies' moved an energy of adsorption by up to 0.02 eV (1.0%), a wider cell (where the site was the same) by 0.05 eV (2.3%), and more held layers by 0.06 eV (2.9%), where the percentages are of those energies' mean size.", "series": ["Thermal ALD on Ir(111) with N2H4, in which the metal's precursor changes", "Thermal ALD on Ir(111) from Ir(EtCp)(cod), in which the co-reactant changes", "Thermal ALD from Ir(EtCp)(cod) and N2H4, in which the film or its face changes"], "conditions": "Ir(EtCp)(cod) at 10 Pa for 2 s, then N2H4 at 100 Pa for 10 s, each followed by 5 s in vacuum.", "method": {"slab": "The slab was cut from the crystal at rev-vdW-DF2's lattice (a = 3.859 Å), and is 11.1 Å thick, with its lowest 67% of atoms held.", "dft": "Plane-wave PAW DFT in our DFT code. Each adsorbed fragment and each step was calculated alone on a slab about 11 to 14 Å wide. Learned potentials proposed poses and paths, and rev-vdW-DF2 gave the structures and the adsorbates' harmonic vibrations. r²SCAN+rVV10, optB88-vdW and RPBE are single points on those. optB88-vdW is close kin to rev-vdW-DF2, so their agreement shows little. RPBE has no dispersion, and can leave a molecule unbound on those structures, which acts as a false barrier to its landing, so its kinetics means little for bulky precursors.", "network": "The steps were listed by rule: the loss of each ligand, the scissions of small fragments, chosen transfers of H and of ligands, and the ways to volatile products. A step outside that list may be faster. A metal complex or silane that any of our cycles doses is taken only in the pose in which it lands, even where a step makes it on the face. Some have a form that is lower by 0.2 to about 2 eV, so such a step can be far too slow. A larger ligand breaks down only by the one or two routes that a rough search with the learned potential PET-MAD found easiest, and takes H in one order. That choice matters: for one Ru precursor, adding other cycles' carbon fragments cut the growth 7 to 600 times, and the precursor's own deposition thousands of times.", "rates": "Harmonic transition-state theory, on the adsorbates' own modes less a saddle's lowest, with those under 50 cm⁻¹ raised to that, and ideal gases with their full entropy. There's no tunnelling, and equivalent paths count once. Diffusion and a molecule's landing in its adsorbed state are assumed to have no barrier. An atom joins or leaves a solid, with no barrier, as a bare adatom. On a flat face a lone one usually lies well above the solid, so the last ligand may leave more easily at a real step or island. A metal atom can also do so with one of the face's O, as at a kink, and in a further run with one halogen. Either can give etching, which may or may not be real. Where DFT's layers of a compound film's own elements, or of Al or Zn, gather into islands, atoms also pass straight between those and the solids, which can speed etching as well as growth, though a step's values are a lone adatom's. Other atoms first have to leave theirs.", "simulation": "Our own mean-field rate equations, with 15 sites a nm² and nothing fitted to measurements, ran from the clean face for up to 100 cycles. Residues can go on building up for thousands, so even a growth that isn't marked as still changing may later fall, or stop. By-products never return, one with a metal, Si or B but no C or H leaves no faster than its vapour pressure in that functional allows (where it isn't also a reactant, and the calculated solids and 100 Pa of O2 can make it up; RPBE's is often many powers of ten above the others', and can give false etching), and the face keeps its structure. In a cycle, residues stay on top and block the face, and a solid that their chemical potentials favour is only noted. The precursor was also run by itself, on the steps that all its cycles on this face share, and once more with its metal's carbides, nitrides, oxides and phosphides free to grow and one atomic layer of the film within reach. Any carbon of its own can also become graphite, with no barrier, in a third such run, and in no other. In those three its own O, and its N except on a nitride, are crowded as its other fragments are. No other solid has a surface of its own, so the model can miss the growth of an oxide that ends a real window. The cycles ended sooner only where they repeated exactly, or were very slow to integrate. Any others are marked as still changing if their deposit varied by over 5% plus 0.005 atoms a nm² in the last 30, unless they swing. A swing's mean can depend on the time steps. Bare foreign adatoms that are under 1e-20 a site name no solid, unless the face also holds islands of them, or bare carbon chains.", "crowding": "A fragment's binding weakens as in DFT's layers of it, or of one with the same two or more atoms other than H, and steeply beyond the densest, which a small cell can make too sharp for a large ligand. Any other, and NH3, is raised by the layer's spreading pressure times its van der Waals footprint, and if it's volatile by at most its binding. Any attraction in DFT's layers is left out, unless single atoms gather into islands. A gas with a calculated vapour pressure counts as volatile above 1e-4 Pa, a sharp switch that can itself start or stop the growth. Only this cycle's own layers lend their curves, so another cycle on this face may crowd the same fragment differently. A molecule that may lie on top of the layer takes almost no room, so one that evaporates slowly can pile up past a layer. A metal complex's saddle is raised as its reactants are, and any other by the mean of its two sides. There are no hydrogen bonds between unlike species, so NH3 and H2O are hindered too much. In 5678 of our rev-vdW-DF2 calculations of a fragment or a saddle in a layer of another, made after this rule was chosen, the mean rise was 0.52 eV, and 0.80 eV by this rule, whose mean error was 0.50 eV (77% of the rises' mean size). 40% of those layers were of O, CO, Cl or F, and 75% on pure metals. A full layer can jam, since a step's products need their whole size in it, which can give a false lack of growth. Growth can be very sensitive to those sizes: making one residue 7% smaller cut one cycle's a hundredfold, and giving fragments that differ only in H their own sizes, in place of one, moved some onsets by over 200 K, in several functionals alike. The model also assumes that H crowds only H, that bare metal atoms crowd only each other, that a co-reactant's own O, N, halogen, Si, B, Al or Zn species crowd only each other (but for O beside a halide or oxide precursor), and that all the rest crowd each other. In DFT's layers those groups do crowd each other. The assumption stands in for a real layer's defects and for reactions on top of it, so the groups' amounts can add up to more than a real face holds. One further run has a single group. Where a layer was calculated in two cells, and its lone fragment binds more strongly in the wider one than in the narrower, that gain is left out, as is any smaller repulsion."}, "checks_against_measurements": ["This model missed our pass mark against published processes (70% of each outcome right, and temperatures within 50 K, better than guessing their median and 75% in order). So did an earlier version, whose cases guided its changes. It ran at its own doses, on flat faces, and is fitted to no case, but wasn't built blind to any. Growth counted, self-limited or not, at any temperature that the paper tried, unless one foreign solid stayed favoured. The figures are rev-vdW-DF2's. Its new cases are too few for a pass. Of 6 processes that grew the metal, it grew it in 3, but all of those are just old cases with one more dose. In 6 that grew an oxide or a nitride, it grew no metal, but nothing else either. For 7 precursors, its temperatures of decomposition were a mean 219 K from the published ones (42% of the absolute temperature; +162 K with its sign), or 120 K (23%; +40 K) if their carbon can become graphite, against 85 K for guessing their median. Many of the published ones are only upper bounds, and one is disputed. On the old cases, which are no test of the changes, it grew the metal in 19 of the 24 that did (RPBE in 4, and rev-vdW-DF2 in 2 if every adsorbate crowds every other), and wrongly in 3 of the 11 that didn't. It was off by 78 K (16%; +58 K) in 18 lowest reported temperatures of growth, against 47 K for guessing, and by 267 K (50%; +255 K) in 8 of decomposition, or 126 K (24%; +37 K) with graphite, against 86 K. Temperatures outside 50 to 650 °C count as those ends, and without graphite 9 of the 15 precursors didn't decompose below 650 °C. Most of the processes that grew the metal burn the ligands of Ru, Rh or Ir, and none confirms the model's growth from a chloride, or of a silicide or an aluminide.", "Against the tabulated enthalpies of 26 whole reactions of 12 precursors (halides, carbonyls and RuO₄), for each molecule of precursor, the mean absolute error was 1.57 eV (47% of the mean size) in rev-vdW-DF2, 1.59 (47%) in r²SCAN+rVV10, 1.94 (57%) in optB88-vdW and 1.76 (52%) in RPBE. Every one was too far uphill in every method, so the methods' spread doesn't show this error. VASP repeated three of them in all but RPBE, and was a further 0.05 to 0.36 eV uphill (2% to 13% of the error). In rev-vdW-DF2, 93 differences between them of over 0.3 eV (5.1 on average) were 15% off, and 95% had the right sign. So rev-vdW-DF2 missed our pass mark (0.5 eV and 15%). For 3 that burn two precursors' ligands, the mean absolute error was 5.53 eV (8.9% of the mean size) in rev-vdW-DF2, 4.46 (7.1%) in r²SCAN+rVV10, 5.67 (9.1%) in optB88-vdW and 4.88 (7.8%) in RPBE. So rev-vdW-DF2 missed our pass mark (the same).", "Against 15 barriers of small molecules on Ru, Rh, Ir and NiAl, derived from measurements (three are those of functionals that match molecular beams, one of them RPBE), the mean absolute error was 0.41 eV (46% of the mean size) in rev-vdW-DF2, 0.50 (55%) in r²SCAN+rVV10, 0.35 (39%) in optB88-vdW and 0.16 (18%) in RPBE. On average rev-vdW-DF2 put the 7 from the gas 0.56 eV (77%) too low, the 5 splittings on the surface 0.29 eV (31%) too low and the 3 recombinations 0.28 eV (22%) too high. In rev-vdW-DF2, 29 differences between them of over 0.2 eV (0.87 on average) were 58% off, and 86% had the right sign. So rev-vdW-DF2 missed our pass mark (0.2 eV and 25%, with differences under 50% off and 85% right in sign). RPBE met it. Trends between faces are barely tested. No measured case had a halogen, a precursor or a large ligand, or was on Mo or a silicide.", "Against 9 binding energies of H, O and small molecules on Ru, Rh and Ir, derived from measurements, the mean absolute error was 0.33 eV (29% of the mean size) in rev-vdW-DF2, 0.49 (43%) in r²SCAN+rVV10, 0.33 (29%) in optB88-vdW and 0.29 (25%) in RPBE. In rev-vdW-DF2, all of them were too strong. RPBE's error is mostly that of NH₃ and two alkanes, which it binds too weakly or not at all. In rev-vdW-DF2, 7 differences between them of over 0.2 eV (0.61 on average) were 25% off, and 100% had the right sign. So rev-vdW-DF2 missed our pass mark (0.2 eV and 25%, with differences under 50% off and 85% right in sign). Trends between faces are barely tested. No measured case had a halogen, a precursor or a large ligand, or was on Mo or a compound."], "this_network": {"fragments": 84, "steps": {"with a saddle": 104, "with no saddle on their lowest proposed path": 2, "with an estimated top": 4}, "layers": 13}, "how_steps_are_given": "Each functional's list is the reaction energy and the barrier (electronic, in eV), and log10 of the rate constant per second at 200, 300 and 400 °C. All are for the bare face, and count from reactants that lie apart, so crowding changes them. A rate is the constant times each reactant's coverage, and a landing's is for one site at its dose's pressure. The bonds and the prefactor are rev-vdW-DF2's, and the prefactor goes with the electronic barrier at 300 °C. The lists of fastest steps rank only scissions, chosen transfers and desorption, and not additions or most other reverse steps, which may be faster.", "cycle": {"simulation": "rev-vdW-DF2's at 400 °C", "outcome": "self-limited growth", "its last cycle's balance for each Ir atom, to two figures, without traces but with side reactions, which an endless supply of gas can make huge": "Ir(EtCp)(cod)(g) + 120000 N2H4(g) → Ir(s) + 6900 NHNH(g) + 15 HCN(g) + 220000 H2(g) + 110000 N2(g) + 14000 NH3(g)", "route": "One closed route along that cycle's net flows, for one unit of Ir. Others run beside it, so its net reaction needn't be the balance.", "net": {"reaction": "Ir(EtCp)(cod)(g) + 15/2 N2H4(g) → Ir(s) + 15 HCN(g) + 18 H2(g)", "electronic energy, and free energy at 200, 300 and 400 °C with each gas at 1 bar, in eV": {"rev-vdW-DF2": [18.54, -3.08, -6.55, -10.08], "r²SCAN+rVV10": [21.14, -0.48, -3.96, -7.49], "optB88-vdW": [16.96, -4.66, -8.14, -11.67], "RPBE": [15.23, -6.39, -9.86, -13.39]}, "agreement": "The functionals agree on the sign at 300 °C, where they differ by up to 5.90 eV, or 83% of its mean size.", "by_other_methods": {"about": "Enthalpy at 298 K, partly from measurement. The gases and the solid's free atoms are in each method, in Gaussians, with rev-vdW-DF2's vibrations. The atoms condense by their elements' measured enthalpies of sublimation (CRC Handbook, 2000), and a compound forms from its elements in rev-vdW-DF2. It has no spin–orbit coupling, whose lowering of a heavy atom would put deposition further downhill. No rate or simulation uses it. Against the tabulated enthalpies of 12 reductions of gaseous halides and oxides by H₂, the mean absolute error was 0.46 eV (20% of the mean size) in ωB97M-V, 0.55 (23%) in ωB97M(2) and 0.35 (15%) in CCSD(T). So ωB97M-V missed our pass mark (0.5 eV and 15%). On the 26 reactions by which the slabs' methods were checked, the mean absolute error was 0.72 eV (21% of the mean size) in ωB97M-V, 0.85 (25%) in ωB97M(2) and 0.32 (9.4%) in CCSD(T). On the 3 that burn ligands, the mean absolute error was 1.68 eV (2.7% of the mean size) in ωB97M-V, 1.68 (2.7%) in ωB97M(2) and 0.32 (2.1%) in CCSD(T) (on the 1 that gave a value). No scored case had Rh or Ir.", "enthalpy_at_25_°C_eV": {"CCSD(T)": 11.45, "ωB97M-V": 13.65, "ωB97M(2)": 12.94}}}, "doses": [{"dose": "Ir(EtCp)(cod)", "sum": "Ir(EtCp)(cod)(g) → Ir(s) + CCHCHC(C)CHC* + 2 CCHCHC* + 7 H2(g)", "steps": [{"step": "Ir(EtCp)(cod)(g) → Ir(EtCp)(cod)*", "rev-vdW-DF2": [-1.34, 0.0, 3.6, 3.6, 3.5], "r²SCAN+rVV10": [-1.66, 0.0, 3.6, 3.6, 3.5], "optB88-vdW": [-1.46, 0.0, 3.6, 3.6, 3.5], "RPBE": [0.24, 0.24, -4.7, -4.1, -3.6]}, {"step": "Ir(EtCp)(cod)* → Ir(cyclo[CCH2CH2CHCHCH2CH2CH])(EtCp)* + H*", "rev-vdW-DF2": [-2.6, 0.51, 9.6, 10.2, 10.7], "r²SCAN+rVV10": [-3.0, 0.4, 10.8, 11.1, 11.4], "optB88-vdW": [-2.39, 0.58, 8.9, 9.6, 10.2], "RPBE": [-0.9, 1.08, 3.6, 5.2, 6.4], "bonds_at_the_saddle": "C–H 1.68 Å", "log10_prefactor": 14.7}, {"step": "Ir(cyclo[CCH2CH2CHCHCH2CH2CH])(EtCp)* → Ir(EtCp)* + cyclo[CCH2CH2CHCHCH2CH2CH]*", "note": "Its lowest proposed path had no saddle. Any further barrier is the height of a pose on that path over the lowest one.", "rev-vdW-DF2": [0.03, 1.37, 0.2, 2.8, 4.6], "r²SCAN+rVV10": [0.0, 1.45, -0.6, 2.0, 4.0], "optB88-vdW": [0.03, 1.33, 0.7, 3.1, 4.9], "RPBE": [-0.43, 1.27, 1.3, 3.6, 5.3], "log10_prefactor": 14.8}, {"step": "cyclo[CCH2CH2CHCHCH2CH2CH]* → cyclo[CCH2CH2CHCCH2CH2CH]* + H*", "rev-vdW-DF2": [-0.47, 0.14, 12.6, 12.7, 12.7], "r²SCAN+rVV10": [-0.57, 0.07, 13.0, 13.1, 13.1], "optB88-vdW": [-0.37, 0.25, 11.4, 11.7, 11.8], "RPBE": [-0.28, 0.3, 10.9, 11.2, 11.5], "bonds_at_the_saddle": "C–H 1.40 Å", "log10_prefactor": 13.9}, {"step": "cyclo[CCH2CH2CHCCH2CH2CH]* → cyclo[CCH2CH2CHCCHCH2CH]* + H*", "rev-vdW-DF2": [-0.38, 0.32, 10.5, 11.0, 11.3], "r²SCAN+rVV10": [-0.43, 0.3, 10.7, 11.1, 11.4], "optB88-vdW": [-0.33, 0.41, 9.6, 10.2, 10.7], "RPBE": [-0.3, 0.4, 9.7, 10.3, 10.7], "bonds_at_the_saddle": "C–H 1.51 Å", "log10_prefactor": 13.8}, {"step": "cyclo[CCH2CH2CHCCHCH2CH]* → cyclo[CCCH2CH2CCHCH2CH]* + H*", "rev-vdW-DF2": [-0.29, 0.32, 10.6, 11.1, 11.4], "r²SCAN+rVV10": [-0.42, 0.21, 11.7, 12.0, 12.2], "optB88-vdW": [-0.24, 0.41, 9.7, 10.3, 10.8], "RPBE": [-0.27, 0.36, 10.2, 10.8, 11.2], "bonds_at_the_saddle": "C–H 1.46 Å", "log10_prefactor": 13.9}, {"step": "Ir(EtCp)* → Ir(cyclo[C(CHCH3)CHCHCHCH])* + H*", "rev-vdW-DF2": [0.16, 0.78, 5.8, 7.0, 7.9], "r²SCAN+rVV10": [0.04, 0.83, 5.3, 6.6, 7.5], "optB88-vdW": [0.23, 0.81, 5.5, 6.8, 7.7], "RPBE": [0.61, 0.95, 4.0, 5.5, 6.6], "bonds_at_the_saddle": "C–H 1.87 Å", "log10_prefactor": 13.9}, {"step": "cyclo[CCCH2CH2CCHCH2CH]* → cyclo[CCCH2CH2CCCH2CH]* + H*", "rev-vdW-DF2": [-0.07, 0.69, 6.9, 8.0, 8.8], "r²SCAN+rVV10": [-0.18, 0.62, 7.6, 8.6, 9.3], "optB88-vdW": [-0.02, 0.77, 6.0, 7.3, 8.2], "RPBE": [-0.04, 0.74, 6.3, 7.5, 8.4], "bonds_at_the_saddle": "C–H 1.39 Å", "log10_prefactor": 14.0}, {"step": "Ir(cyclo[C(CHCH3)CHCHCHCH])* → Ir* + cyclo[C(CHCH3)CHCHCHCH]*", "rev-vdW-DF2": [-0.03, 0.7, 2.7, 4.2], "r²SCAN+rVV10": [-0.05, 1.29, -0.6, 1.7, 3.3], "optB88-vdW": [0.04, 0.7, 2.7, 4.2], "RPBE": [0.49, 1.71, -5.0, -2.0, 0.2], "bonds_at_the_saddle": "Ir–C 2.68 Å", "log10_prefactor": 13.0}, {"step": "cyclo[CCCH2CH2CCCH2CH]* → CCH2CH2CCCH2CHC*", "rev-vdW-DF2": [-0.8, 1.03, 2.8, 4.6, 5.9], "r²SCAN+rVV10": [-0.93, 1.01, 2.9, 4.7, 6.0], "optB88-vdW": [-0.78, 1.07, 2.3, 4.3, 5.6], "RPBE": [-0.93, 1.03, 2.8, 4.6, 5.9], "bonds_at_the_saddle": "C–C 1.93 Å", "log10_prefactor": 13.6}, {"step": "CCH2CH2CCCH2CHC* → CCH2CH2CCCHCHC* + H*", "rev-vdW-DF2": [0.07, 1.09, 3.6, 5.4, 6.6], "r²SCAN+rVV10": [0.11, 1.2, 2.4, 4.3, 5.7], "optB88-vdW": [0.02, 1.11, 3.4, 5.1, 6.4], "RPBE": [0.02, 1.12, 3.2, 5.0, 6.3], "bonds_at_the_saddle": "C–H 1.46 Å", "log10_prefactor": 14.9}, {"step": "cyclo[C(CHCH3)CHCHCHCH]* → cyclo[C(CHCH2)CHCHCHCH]* + H*", "rev-vdW-DF2": [-0.11, 0.69, 6.5, 7.6, 8.4], "r²SCAN+rVV10": [-0.17, 0.67, 6.8, 7.9, 8.6], "optB88-vdW": [-0.03, 0.81, 5.4, 6.7, 7.6], "RPBE": [0.09, 0.87, 4.6, 6.1, 7.1], "bonds_at_the_saddle": "C–H 1.48 Å", "log10_prefactor": 13.7}, {"step": "cyclo[C(CHCH2)CHCHCHCH]* → cyclo[C(CHCH)CHCHCHCH]* + H*", "rev-vdW-DF2": [0.07, 0.71, 6.8, 8.0, 8.8], "r²SCAN+rVV10": [-0.05, 0.63, 7.7, 8.7, 9.4], "optB88-vdW": [0.15, 0.82, 5.6, 7.0, 7.9], "RPBE": [0.12, 0.77, 6.1, 7.4, 8.3], "bonds_at_the_saddle": "C–H 1.47 Å", "log10_prefactor": 14.2}, {"step": "CCH2CH2CCCHCHC* → CCH2CH2C* + CCHCHC*", "rev-vdW-DF2": [-0.35, 1.54, -2.4, 0.3, 2.3], "r²SCAN+rVV10": [-0.51, 1.61, -3.2, -0.3, 1.7], "optB88-vdW": [-0.17, 1.6, -3.1, -0.3, 1.8], "RPBE": [-0.23, 1.59, -3.0, -0.1, 1.9], "bonds_at_the_saddle": "C–C 1.94 Å", "log10_prefactor": 13.9}, {"step": "cyclo[C(CHCH)CHCHCHCH]* → cyclo[C(CHC)CHCHCHCH]* + H*", "rev-vdW-DF2": [0.06, 0.56, 8.6, 9.4, 10.0], "r²SCAN+rVV10": [0.03, 0.53, 8.9, 9.7, 10.3], "optB88-vdW": [0.1, 0.62, 8.0, 8.9, 9.6], "RPBE": [0.09, 0.58, 8.3, 9.2, 9.8], "bonds_at_the_saddle": "C–H 1.54 Å", "log10_prefactor": 14.3}, {"step": "cyclo[C(CHC)CHCHCHCH]* → cyclo[C(CHC)CCHCHCH]* + H*", "rev-vdW-DF2": [0.53, 1.11, 2.8, 4.6, 5.9], "r²SCAN+rVV10": [0.48, 1.11, 2.7, 4.6, 5.9], "optB88-vdW": [0.61, 1.22, 1.5, 3.6, 5.0], "RPBE": [0.58, 1.19, 1.9, 3.9, 5.3], "bonds_at_the_saddle": "C–H 1.56 Å", "log10_prefactor": 14.3}, {"step": "cyclo[C(CHC)CCHCHCH]* → cyclo[C(CHC)CCCHCH]* + H*", "rev-vdW-DF2": [0.47, 1.09, 3.6, 5.5, 6.9], "r²SCAN+rVV10": [0.55, 1.16, 3.0, 5.0, 6.4], "optB88-vdW": [0.32, 1.01, 4.5, 6.3, 7.5], "RPBE": [0.08, 0.84, 6.3, 7.8, 8.8], "bonds_at_the_saddle": "C–H 1.49 Å", "log10_prefactor": 15.2}, {"step": "cyclo[C(CHC)CCCHCH]* → CCHCHC(C)CHC*", "note": "Its top is the highest of several saddles.", "rev-vdW-DF2": [-0.96, 0.18, 11.5, 11.8, 12.0], "r²SCAN+rVV10": [-1.16, 0.16, 11.7, 11.9, 12.1], "optB88-vdW": [-0.8, 0.26, 10.6, 11.0, 11.3], "RPBE": [-0.69, 0.26, 10.6, 11.0, 11.3], "bonds_at_the_saddle": "C–C 1.81 Å", "log10_prefactor": 13.3}, {"step": "CCH2CH2C* → CCH2CHC* + H*", "rev-vdW-DF2": [0.28, 0.99, 3.7, 5.4, 6.5], "r²SCAN+rVV10": [0.16, 0.93, 4.4, 5.9, 6.9], "optB88-vdW": [0.35, 1.08, 2.8, 4.6, 5.9], "RPBE": [0.43, 1.15, 2.1, 4.0, 5.3], "bonds_at_the_saddle": "C–H 1.63 Å", "log10_prefactor": 14.1}, {"step": "CCH2CHC* → CCHCHC* + H*", "rev-vdW-DF2": [-0.14, 0.8, 5.8, 7.1, 8.0], "r²SCAN+rVV10": [-0.23, 0.75, 6.4, 7.6, 8.4], "optB88-vdW": [-0.08, 0.9, 4.8, 6.2, 7.3], "RPBE": [-0.02, 0.93, 4.5, 6.0, 7.0], "bonds_at_the_saddle": "C–H 1.47 Å", "log10_prefactor": 14.1}, {"step": "2 H* → H2*", "times": "7", "rev-vdW-DF2": [0.96, 1.01, 4.0, 6.0, 7.3], "r²SCAN+rVV10": [1.18, 1.19, 2.2, 4.4, 6.0], "optB88-vdW": [0.88, 0.95, 4.7, 6.5, 7.8], "RPBE": [0.77, 0.93, 4.9, 6.7, 7.9], "bonds_at_the_saddle": "H–H 0.76 Å", "log10_prefactor": 14.9}, {"step": "H2* → H2(g)", "times": "7", "rev-vdW-DF2": [0.05, 0.05, 11.1, 11.0, 11.0], "r²SCAN+rVV10": [0.06, 0.06, 11.0, 10.9, 10.9], "optB88-vdW": [0.06, 0.06, 11.0, 10.9, 10.9], "RPBE": [-0.02, 0.0, 11.8, 11.6, 11.5], "log10_prefactor": 11.4}, {"step": "Ir* → Ir(s)", "reaction_energy_eV": {"rev-vdW-DF2": -1.83, "r²SCAN+rVV10": -1.93, "optB88-vdW": -1.73, "RPBE": -1.72}}]}, {"dose": "N2H4", "sum": "CCHCHC(C)CHC* + 2 CCHCHC* + 15/2 N2H4(g) → 15 HCN(g) + 11 H2(g)", "steps": [{"step": "CCHCHC(C)CHC* → CCHCHCCHC* + C*", "rev-vdW-DF2": [0.07, 1.46, -2.2, 0.4, 2.3], "r²SCAN+rVV10": [-0.01, 1.42, -1.8, 0.8, 2.6], "optB88-vdW": [0.04, 1.51, -2.7, 0.1, 2.0], "RPBE": [0.05, 1.61, -3.8, -0.9, 1.2], "bonds_at_the_saddle": "C–C 2.71 Å", "log10_prefactor": 13.3}, {"step": "CCHCHCCHC* → CHCCHCHC* + C*", "rev-vdW-DF2": [0.17, 1.29, -0.2, 2.1, 3.8], "r²SCAN+rVV10": [0.1, 1.31, -0.5, 1.9, 3.6], "optB88-vdW": [0.2, 1.27, -0.1, 2.2, 3.9], "RPBE": [0.21, 1.31, -0.4, 1.9, 3.6], "bonds_at_the_saddle": "C–C 2.23 Å", "log10_prefactor": 13.4}, {"step": "CHCCHCHC* → CCHCHC* + CH*", "note": "Its lowest proposed path had no saddle. Any further barrier is the height of a pose on that path over the lowest one.", "rev-vdW-DF2": [-0.46, 3.3, 4.9, 6.1], "r²SCAN+rVV10": [-0.66, 0.95, 3.2, 4.9, 6.1], "optB88-vdW": [-0.28, 0.99, 2.8, 4.5, 5.8], "RPBE": [-0.27, 0.98, 2.9, 4.6, 5.8], "log10_prefactor": 13.2}, {"step": "CCHCHC* → CHCHC* + C*", "times": "3", "rev-vdW-DF2": [0.53, 1.65, -3.9, -0.9, 1.2], "r²SCAN+rVV10": [0.42, 1.69, -4.3, -1.3, 0.9], "optB88-vdW": [0.54, 1.65, -4.0, -0.9, 1.2], "RPBE": [0.57, 1.69, -4.3, -1.2, 0.9], "bonds_at_the_saddle": "C–C 2.13 Å", "log10_prefactor": 13.6}, {"step": "N2H4(g) → N2H4*", "times": "15/2", "rev-vdW-DF2": [-1.73, 0.0, 5.2, 5.1, 5.1], "r²SCAN+rVV10": [-1.99, 0.0, 5.2, 5.1, 5.1], "optB88-vdW": [-1.65, 0.0, 5.2, 5.1, 5.1], "RPBE": [-0.74, 0.0, 5.2, 5.1, 5.1]}, {"step": "CHCHC* → CHC* + CH*", "times": "3", "rev-vdW-DF2": [0.0, 1.27, 0.6, 2.9, 4.5], "r²SCAN+rVV10": [-0.08, 1.32, 0.2, 2.5, 4.1], "optB88-vdW": [0.05, 1.3, 0.4, 2.7, 4.3], "RPBE": [0.01, 1.29, 0.5, 2.8, 4.4], "bonds_at_the_saddle": "C–C 2.00 Å", "log10_prefactor": 14.1}, {"step": "N2H4* → NH2NH* + H*", "times": "15/2", "rev-vdW-DF2": [-0.33, 0.69, 7.1, 8.1, 8.8], "r²SCAN+rVV10": [-0.4, 0.74, 6.6, 7.7, 8.4], "optB88-vdW": [-0.3, 0.71, 6.9, 7.9, 8.6], "RPBE": [-0.24, 0.72, 6.8, 7.8, 8.5], "bonds_at_the_saddle": "N–H 1.47 Å", "log10_prefactor": 14.1}, {"step": "NH2NH* → NH2* + NH*", "times": "15/2", "rev-vdW-DF2": [-1.06, 0.65, 7.7, 8.7, 9.5], "r²SCAN+rVV10": [-1.12, 0.77, 6.4, 7.7, 8.6], "optB88-vdW": [-1.07, 0.61, 8.1, 9.1, 9.8], "RPBE": [-1.03, 0.63, 7.9, 8.9, 9.7], "bonds_at_the_saddle": "N–N 2.04 Å", "log10_prefactor": 14.5}, {"step": "CHC* → CH* + C*", "times": "3", "rev-vdW-DF2": [-0.72, 0.72, 5.1, 6.4, 7.3], "r²SCAN+rVV10": [-0.79, 0.73, 5.1, 6.4, 7.3], "optB88-vdW": [-0.68, 0.74, 5.0, 6.3, 7.2], "RPBE": [-0.65, 0.76, 4.8, 6.1, 7.1], "bonds_at_the_saddle": "C–C 2.29 Å", "log10_prefactor": 12.8}, {"step": "NH2* → NH* + H*", "times": "15/2", "rev-vdW-DF2": [-0.21, 1.04, 3.8, 5.5, 6.6], "r²SCAN+rVV10": [-0.25, 1.05, 3.7, 5.4, 6.6], "optB88-vdW": [-0.19, 1.1, 3.2, 5.0, 6.2], "RPBE": [-0.15, 1.13, 2.9, 4.7, 6.0], "bonds_at_the_saddle": "N–H 1.36 Å", "log10_prefactor": 14.6}, {"step": "CH* → C* + H*", "times": "7", "rev-vdW-DF2": [0.47, 1.1, 2.6, 4.5, 5.8], "r²SCAN+rVV10": [0.37, 1.05, 3.2, 4.9, 6.2], "optB88-vdW": [0.5, 1.9, 3.9, 5.3], "RPBE": [0.54, 1.9, 3.9, 5.3], "bonds_at_the_saddle": "C–H 1.53 Å", "log10_prefactor": 14.2}, {"step": "NH* → H* + N*", "times": "15", "rev-vdW-DF2": [0.21, 1.19, 2.1, 4.1, 5.5], "r²SCAN+rVV10": [0.14, 1.21, 2.0, 4.0, 5.4], "optB88-vdW": [0.23, 1.24, 1.6, 3.7, 5.1], "RPBE": [0.23, 1.2, 2.1, 4.1, 5.5], "bonds_at_the_saddle": "N–H 1.41 Å", "log10_prefactor": 14.6}, {"step": "C* + N* → CN*", "times": "15", "rev-vdW-DF2": [0.52, 2.03, -7.8, -4.0, -1.4], "r²SCAN+rVV10": [0.6, 2.18, -9.3, -5.3, -2.5], "optB88-vdW": [0.37, 2.03, -7.7, -4.0, -1.4], "RPBE": [0.28, 1.96, -7.0, -3.4, -0.8], "bonds_at_the_saddle": "C–N 1.79 Å", "log10_prefactor": 13.8}, {"step": "CN* + H* → HCN*", "times": "15", "rev-vdW-DF2": [-0.1, 0.95, 2.7, 4.4, 5.6], "r²SCAN+rVV10": [0.01, 1.07, 1.4, 3.3, 4.7], "optB88-vdW": [-0.05, 1.04, 1.8, 3.6, 4.9], "RPBE": [-0.02, 1.02, 2.0, 3.8, 5.1], "bonds_at_the_saddle": "C–H 1.32 Å", "log10_prefactor": 12.8}, {"step": "HCN* → HCN(g)", "times": "15", "rev-vdW-DF2": [1.42, 1.42, 2.4, 5.0, 6.7], "r²SCAN+rVV10": [1.67, 1.67, -0.2, 2.8, 4.9], "optB88-vdW": [1.27, 1.27, 3.9, 6.2, 7.8], "RPBE": [0.67, 0.67, 10.3, 11.5, 12.3], "log10_prefactor": 17.4}, {"step": "2 H* → H2*", "times": "11", "values": "as above"}, {"step": "H2* → H2(g)", "times": "11", "values": "as above"}]}]}, "competing_reactions": {"fastest_steps_of_each_reactant_and_ligand": {"Ir(EtCp)(cod)*": [{"step": "Ir(EtCp)(cod)* → Ir(cyclo[CCH2CH2CHCHCH2CH2CH])(EtCp)* + H*", "values": "as above"}, {"step": "Ir(EtCp)(cod)* → Ir(cyclo[C(CHCH3)CHCHCHCH])(cod)* + H*", "rev-vdW-DF2": [-2.92, 0.54, 8.8, 9.5, 9.9], "r²SCAN+rVV10": [-3.35, 0.43, 10.0, 10.4, 10.8], "optB88-vdW": [-2.7, 0.67, 7.4, 8.3, 9.0], "RPBE": [-1.21, 1.11, 2.7, 4.4, 5.7], "bonds_at_the_saddle": "C–H 1.53 Å", "log10_prefactor": 14.2}, {"step": "Ir(EtCp)(cod)* → Ir(EtCp)(cod)(g)", "rev-vdW-DF2": [1.34, 1.34, 4.5, 6.8, 8.4], "r²SCAN+rVV10": [1.66, 1.66, 1.1, 4.0, 6.0], "optB88-vdW": [1.46, 1.46, 3.2, 5.7, 7.5], "RPBE": [-0.24, 0.0, 13.0, 13.1, 13.1], "log10_prefactor": 18.6}], "N2H4*": [{"step": "N2H4* → 2 NH2*", "rev-vdW-DF2": [0.23, 11.1, 11.4, 11.6], "r²SCAN+rVV10": [-1.27, 0.32, 10.1, 10.6, 10.9], "optB88-vdW": [-1.18, 0.18, 11.5, 11.8, 12.0], "RPBE": [-1.12, 0.2, 11.4, 11.6, 11.8], "bonds_at_the_saddle": "N–N 1.89 Å", "log10_prefactor": 13.4}, {"step": "N2H4* → NH2NH* + H*", "values": "as above"}, {"step": "N2H4* → N2H4(g)", "rev-vdW-DF2": [1.73, 1.73, -0.2, 2.8, 4.9], "r²SCAN+rVV10": [1.99, 1.99, -3.1, 0.4, 2.9], "optB88-vdW": [1.65, 1.65, 0.6, 3.5, 5.4], "RPBE": [0.74, 0.74, 10.3, 11.4, 12.2], "log10_prefactor": 18.0}], "(EtCp)*": [{"step": "(EtCp)* → cyclo[C(CHCH3)CHCHCHCH]* + H*", "rev-vdW-DF2": [-0.56, 0.42, 9.7, 10.3, 10.8], "r²SCAN+rVV10": [-0.69, 0.35, 10.5, 10.9, 11.3], "optB88-vdW": [-0.5, 0.51, 8.7, 9.5, 10.0], "RPBE": [-0.36, 0.56, 8.2, 9.0, 9.7], "bonds_at_the_saddle": "C–H 1.39 Å", "log10_prefactor": 14.0}], "cod*": [{"step": "cod* → cyclo[CCH2CH2CHCHCH2CH2CH]* + H*", "rev-vdW-DF2": [-0.43, 0.13, 12.6, 12.6, 12.6], "r²SCAN+rVV10": [-0.46, 0.09, 13.0, 12.9, 12.9], "optB88-vdW": [-0.35, 0.25, 11.3, 11.5, 11.7], "RPBE": [-0.35, 0.22, 11.5, 11.8, 11.9], "bonds_at_the_saddle": "C–H 1.46 Å", "log10_prefactor": 13.7}, {"step": "cod* → cod(g)", "rev-vdW-DF2": [2.07, 2.07, -2.9, 0.9, 3.6], "r²SCAN+rVV10": [2.54, 2.54, -7.9, -3.2, 0.1], "optB88-vdW": [1.95, 1.95, -1.6, 2.0, 4.5], "RPBE": [-0.05, 0.0, 13.0, 13.1, 13.1], "log10_prefactor": 19.2}]}, "the_precursor_alone": {"about": "One dose and purge of the precursor on the clean face at 400 °C, in rev-vdW-DF2's simulation.", "gases_given_off_less_taken_up_per_nm2": {"H2(g)": 8.6, "Ir(EtCp)(cod)(g)": -1.3}, "left_on_each_nm2": {"CCHCHC*": 2.1, "CCHCHCCHC*": 1.3, "CCHCHC(C)CHC*": 0.38}, "one_of_its_routes": "Ir(EtCp)(cod)(g) → Ir(s) + CCHCHC(C)CHC* + 2 CCHCHC* + 7 H2(g)", "steps": [{"step": "Ir(EtCp)(cod)(g) → Ir(EtCp)(cod)*", "values": "as above"}, {"step": "Ir(EtCp)(cod)* → Ir(cyclo[CCH2CH2CHCHCH2CH2CH])(EtCp)* + H*", "values": "as above"}, {"step": "Ir(cyclo[CCH2CH2CHCHCH2CH2CH])(EtCp)* → Ir(EtCp)* + cyclo[CCH2CH2CHCHCH2CH2CH]*", "values": "as above"}, {"step": "cyclo[CCH2CH2CHCHCH2CH2CH]* → cyclo[CCH2CH2CHCCH2CH2CH]* + H*", "values": "as above"}, {"step": "cyclo[CCH2CH2CHCCH2CH2CH]* → cyclo[CCH2CH2CHCCHCH2CH]* + H*", "values": "as above"}, {"step": "cyclo[CCH2CH2CHCCHCH2CH]* → cyclo[CCCH2CH2CCHCH2CH]* + H*", "values": "as above"}, {"step": "Ir(EtCp)* → Ir(cyclo[C(CHCH3)CHCHCHCH])* + H*", "values": "as above"}, {"step": "cyclo[CCCH2CH2CCHCH2CH]* → cyclo[CCCH2CH2CCCH2CH]* + H*", "values": "as above"}, {"step": "Ir(cyclo[C(CHCH3)CHCHCHCH])* → Ir* + cyclo[C(CHCH3)CHCHCHCH]*", "values": "as above"}, {"step": "cyclo[CCCH2CH2CCCH2CH]* → CCH2CH2CCCH2CHC*", "values": "as above"}, {"step": "CCH2CH2CCCH2CHC* → CCH2CH2CCCHCHC* + H*", "values": "as above"}, {"step": "cyclo[C(CHCH3)CHCHCHCH]* → cyclo[C(CHCH2)CHCHCHCH]* + H*", "values": "as above"}, {"step": "cyclo[C(CHCH2)CHCHCHCH]* → cyclo[C(CHCH)CHCHCHCH]* + H*", "values": "as above"}, {"step": "CCH2CH2CCCHCHC* → CCH2CH2C* + CCHCHC*", "values": "as above"}, {"step": "cyclo[C(CHCH)CHCHCHCH]* → cyclo[C(CHC)CHCHCHCH]* + H*", "values": "as above"}, {"step": "cyclo[C(CHC)CHCHCHCH]* → cyclo[C(CHC)CCHCHCH]* + H*", "values": "as above"}, {"step": "cyclo[C(CHC)CCHCHCH]* → cyclo[C(CHC)CCCHCH]* + H*", "values": "as above"}, {"step": "cyclo[C(CHC)CCCHCH]* → CCHCHC(C)CHC*", "values": "as above"}, {"step": "CCH2CH2C* → CCH2CHC* + H*", "values": "as above"}, {"step": "CCH2CHC* → CCHCHC* + H*", "values": "as above"}, {"step": "2 H* → H2*", "times": "7", "values": "as above"}, {"step": "H2* → H2(g)", "times": "7", "values": "as above"}, {"step": "Ir* → Ir(s)", "values": "as above"}]}, "by_thermodynamics": {"about": "Each reactant's most favourable overall reaction by itself or with the film, whatever its rate, among the calculated solids and this network's gases, by rev-vdW-DF2's free energy at 300 °C.", "Ir(EtCp)(cod)": {"reaction": "Ir(EtCp)(cod)(g) → Ir(s) + 39/4 C(s) + 21/4 CH4(g)", "electronic energy, and free energy at 200, 300 and 400 °C with each gas at 1 bar, in eV": {"rev-vdW-DF2": [-5.79, -8.85, -9.42, -9.96], "r²SCAN+rVV10": [-5.97, -9.03, -9.59, -10.14], "optB88-vdW": [-5.98, -9.04, -9.61, -10.15], "RPBE": [-5.19, -8.25, -8.82, -9.37]}, "agreement": "The functionals agree on the sign at 300 °C, where they differ by up to 0.79 eV, or 8% of its mean size."}, "N2H4": {"reaction": "N2H4(g) → 2 H2(g) + N2(g)", "electronic energy, and free energy at 200, 300 and 400 °C with each gas at 1 bar, in eV": {"rev-vdW-DF2": [-0.21, -1.88, -2.13, -2.38], "r²SCAN+rVV10": [-0.06, -1.73, -1.98, -2.23], "optB88-vdW": [-0.34, -2.0, -2.25, -2.51], "RPBE": [-0.4, -2.07, -2.32, -2.57]}, "agreement": "The functionals agree on the sign at 300 °C, where they differ by up to 0.34 eV, or 16% of its mean size."}}, "decomposition_in_the_gas": {"method": "Single points in Gaussian bases in our DFT code, on PBE0-D3(BJ) structures, for the single steps that a search with the learned potential OrbMol-v2 found likeliest. Saddles have transition-state theory's rates, and bonds that break without one a ceiling, from rejoining at every collision. The rates are for 10 Pa of the vapour in 100 Pa of N2, and are forward ones alone, so less is lost where the products rejoin. Surfaces, chains and routes of several steps aren't counted, and can be far faster. Against 5 measured rates of silanes' and aluminium alkyls' eliminations at high pressure, the rates were off by a mean factor of 18.1 in ωB97M-V, 19.8 in PBE0-D3(BJ) and 86.0 in r²SCAN-D4. As free-energy barriers, in ωB97M-V, 8 differences between them of over 0.2 eV (0.68 on average) were 29% off, and 100% had the right sign. So ωB97M-V missed our pass mark (tenfold, with differences under 50% off and 85% right in sign). No transition metal's rate was checked, nor the slowing at low pressure. These rates aren't in the simulation.", "Ir(EtCp)(cod)": {"fastest_at_400_°C": "Ir(EtCp)(cod) → Ir(cyclo[C(CH2)CHCHCHCH])(cod) + CH3", "doubts": ["A cyclic diene can pass its hydrogens to the metal and on to another ligand, or lose them as H2, in several steps, which the total lacks."], "log10 of a ceiling on the calculated channels' forward rate per second at 200, 300 and 400 °C": {"ωB97M-V": [-18.6, -12.0, -7.3], "PBE0-D3(BJ)": [-16.9, -10.6, -6.1], "r²SCAN-D4": [-13.4, -7.7, -3.7], "ωB97M(2)": [-18.9, -12.2, -7.5]}}, "N2H4": {"fastest_at_400_°C": "N2H4 → 2 NH2", "doubts": ["The total lacks N2H4 → NHNH + H2, which has no rate but may be faster."], "log10 of a ceiling on the calculated channels' forward rate per second at 200, 300 and 400 °C": {"ωB97M-V": [-16.7, -11.6, -8.0], "PBE0-D3(BJ)": [-16.1, -11.1, -7.6], "r²SCAN-D4": [-13.5, -9.0, -5.9], "ωB97M(2)": [-16.8, -11.7, -8.1], "CCSD(T)": [-15.6, -10.7, -7.3]}}}}, "simulated_growth": {"about": "Simulated every 25 °C. Growth is the metal's atoms a nm² in the last cycle, and counts from 0.15. It's unlimited, as in chemical vapour deposition, if it's over 30 or if a dose of the precursor by itself still deposits over a quarter as much after 200 to 1,900 s of it, on the shared steps, which lack any traps or routes that this cycle's add. That deposit may then still be changing, by tenfold or more. What one reactant deposits otherwise is named at about that share, and etching is a net loss of the metal. Such rates assume an endless supply of gas. Self-limited growth needn't be saturated, since the cycle may clear the residues that stop a reactant by itself. A window is where growth is self-limited, the metal's share of the deposit is within 9 at.% of the film's, the precursor doesn't go on depositing with its residues, and no foreign solid is named. One is named only if it's favoured at the end of every dose (in unlimited growth, of the precursor's), among the elements and the incomplete set of compounds, nearly all binary, that were calculated. The face also has to hold over one atom a nm² of each of its foreign elements, even if only in whole ligands, so a solid may be favoured within a window too. Of several, the one that gains most for each of its atoms is named, though another may be more stable. Where the cycles swing, and no solid passes that test in all of them, one that passes it in over half of them is named. All four functionals put every checked deposition from a halide, a carbonyl or RuO4 too far uphill, by about half of its enthalpy's mean size, so a lack of growth, or etching, may be false even where they agree.", "doubt": "The precursor's carbon has no sink in the model's main runs, so any that stays shuts the face, and limits the growth by assumption. A lack of deposition by the precursor alone, or a window's upper end, is therefore no sign that it's stable. In the other limit, if its carbon can also become graphite with no barrier, which may be too easy, the precursor alone first goes on depositing at 350 °C in rev-vdW-DF2. Only bare C atoms and chains become graphite, so any other fragments can jam the face, and delay that by over 100 K. At 375 to 425 °C in optB88-vdW the cycles don't settle, but swing, and their mean is given. Such swings need the model's uniform layer, and may not be real. Near or below the simulated amounts of NH*, DFT's layers rebuild the face or react, so their saturation is unsure, and a real face may go on reacting. Whether rev-vdW-DF2 has a window rests on which adsorbates are assumed to crowd each other.", "rev-vdW-DF2": {"outcomes": {"50 to 75 °C": "no growth of Ir", "100 to 350 °C": "no growth of Ir, with solid C favoured", "375 to 650 °C": "self-limited growth"}, "°C": [100, 150, 200, 250, 300, 350, 400], "Ir in a cycle": [0, 0, 0, 0, 0, 0, 1.3], "Ir from the precursor alone, with no sink for its carbon": [0, 0, 0, 0, 0, 0, 0], "Ir from the precursor alone, if its residues can form solids, and its carbon graphite, with no barrier": [0, 0, 0, 0, 0, 0.86, 2.1], "C left in broken ligands by its first dose": [12, 14, 20, 20, 20, 20, 19], "at_350_°C_where_the_cycles_give_no_growth": {"left_on_each_nm2": {"N*": 5.2, "CCHCHCCHC*": 1.9, "CCHCHC*": 1.8, "CHCCHCHC*": 0.22}}}, "r²SCAN+rVV10": {"outcomes": {"50 to 100 °C": "no growth of Ir", "125 to 400 °C": "no growth of Ir, with solid C favoured", "425 °C": "self-limited growth, with solid C favoured", "450 to 650 °C": "self-limited growth"}, "°C": [100, 150, 200, 250, 300, 350, 400], "Ir in a cycle": [0, 0, 0, 0, 0, 0, 0.0057], "Ir from the precursor alone, with no sink for its carbon": [0, 0.015, 0, 0, 0, 0, 0], "Ir from the precursor alone, if its residues can form solids, and its carbon graphite, with no barrier": [0, 0.015, 0, 0, 0, 0, 0], "still_changing_in_the_last_cycle": "325 °C", "where_the_layer_swings_from_cycle_to_cycle_so_that_the_last_ones'_mean_is_given": "425 °C", "C left in broken ligands by its first dose": [12, 12, 19, 21, 21, 21, 20], "at_400_°C_where_the_cycles_give_no_growth": {"left_on_each_nm2": {"N*": 5.2, "CCHCHC*": 4.3}, "most_limiting_step": "N2H4* → NH2NH* + H*, in the dose and purge of N2H4. Its barrier on the bare face is 0.74 eV. Made ten times faster both ways, it raises the growth a few cycles later from 0.0057 to 1.3, the most of 50 tried that pile up no residue. Over the last 20 of 200 more cycles the mean growth is 1.3 with that haste, and 0.0057 without."}}, "optB88-vdW": {"outcomes": {"50 °C": "no growth of Ir", "75 to 400 °C": "no growth of Ir, with solid C favoured", "425 to 650 °C": "self-limited growth"}, "°C": [100, 150, 200, 250, 300, 350, 400], "Ir in a cycle": [0.0072, 0, 0, 0, 0, 0, 0.14], "Ir from the precursor alone, with no sink for its carbon": [0, 0, 0, 0, 0, 0, 0], "Ir from the precursor alone, if its residues can form solids, and its carbon graphite, with no barrier": [0, 0, 0, 0, 0, 1.4, 1.9], "where_the_layer_swings_from_cycle_to_cycle_so_that_the_last_ones'_mean_is_given": "375 to 425 °C", "C left in broken ligands by its first dose": [11, 15, 21, 21, 21, 21, 20], "at_400_°C_where_the_cycles_give_no_growth": {"left_on_each_nm2": {"N*": 4.2, "CCHCHCCHC*": 1.8, "CCHCHC*": 1.4, "CHCCHCHC*": 0.26}}}, "RPBE": {"outcomes": {"50 to 650 °C": "no growth of Ir"}, "°C": [100, 150, 200, 250, 300, 350, 400], "Ir in a cycle": [0, 0, 0, 0, 0, 0, 0], "Ir from the precursor alone, with no sink for its carbon": [0, 0, 0, 0, 0, 0, 0], "Ir from the precursor alone, if its residues can form solids, and its carbon graphite, with no barrier": [0, 0, 0, 0, 0, 0, 0], "C left in broken ligands by its first dose": [0, 0, 0, 0, 0, 0, 0], "at_400_°C_where_the_cycles_give_no_growth": {"left_on_each_nm2": {"N*": 3.9}}}, "rev-vdW-DF2, if every adsorbate crowds every other": {"50 to 475 °C": "no growth of Ir, with solid C favoured", "500 to 525 °C": "self-limited growth, with solid C favoured", "550 to 650 °C": "self-limited growth"}}, "one_simulated_cycle": {"about": "Cycle 3 of rev-vdW-DF2's simulation at 400 °C, on each nm². Only the largest amounts are given.", "doses": [{"dose": "Ir(EtCp)(cod)", "gases_given_off_less_taken_up": {"H2(g)": 8.6, "Ir(EtCp)(cod)(g)": -1.3, "HCN(g)": 0.4, "N2(g)": 0.038}, "left_after_its_purge": {"N*": 3.9, "CCHCHC*": 2.3, "CCHCHCCHC*": 1.1, "CCHCHC(C)CHC*": 0.41}}, {"dose": "N2H4", "gases_given_off_less_taken_up": {"H2(g)": 270000, "N2H4(g)": -150000, "N2(g)": 140000, "NH3(g)": 18000, "NHNH(g)": 8800, "HCN(g)": 19}, "left_after_its_purge": {"N*": 4.4}}]}, "simulated_window_up_to_400_°C": {"rev-vdW-DF2": "375 to 400 °C", "r²SCAN+rVV10": "none", "optB88-vdW": "none", "RPBE": "none", "agreement": "The functionals disagree on whether there is one.", "rev-vdW-DF2, if every adsorbate crowds every other": "none", "what the precursor's own deposition leaves of each window if its carbon can also become graphite with no barrier": {"rev-vdW-DF2": "none"}, "caveat": "Within rev-vdW-DF2's window, a long dose of the precursor by itself favours solid C. It might go on decomposing on that solid, which the model can't show, so a real window may end far lower.", "solids_within_a_cycle": "At 400 °C rev-vdW-DF2 favours solid C after Ir(EtCp)(cod), by 0.69 eV an atom. The model keeps such atoms on top, for another dose to remove, so a real film may be less pure, or that solid."}}